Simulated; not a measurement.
{"formula": "LaTeF", "space_group": "P6_3/mmc", "property": "lattice thermal conductivity", "of": {"temperature_K": 600}, "method": {"name": "the phonons' Boltzmann equation with three-phonon, four-phonon and isotope scattering, and wave-like tunnelling between branches, on forces from r²SCAN", "program": "The DFT code, phono3py 4.13 and FourPhonon 1.3, with our own scripts for the force constants", "known_error": "In our test of r²SCAN near 300 K on 44 crystals that are bonded in three dimensions, it lay typically 13% above single crystals' measured values and 50% above polycrystals', and one in ten was off by a factor of 2."}, "notes": ["The crystal is taken as perfectly ordered, and any mixing of its elements on one kind of site, as in a solid solution, would usually lower the conductivity, and greatly if their masses differ widely.", "The conductivity is a mean over directions, for the perfect lattice as it is at 0 K, whether or not that survives to this temperature.", "The force constants were fitted to the forces in 92 randomly displaced supercells, with Born charges found by perturbation theory with r²SCAN.", "The strongest bonds set the cubic forces' share, which says little of a loosely held atom.", "The carriers' medians are weighted by the heat that each mode carries, and that of the free path needn't be the product of the other two. These medians follow whichever modes still carry the heat, so more scattering can raise them.", "Branches are counted from the lowest at each wavevector.", "The phonons' mesh has 2,023 wavevectors, and a listed mode's share of the heat is that of all its equivalent wavevectors together. The modes nearest Γ also stand for the longer waves that the mesh misses, so their shares, and those of the lowest frequencies, depend on the mesh. The four-phonon rates are sampled at random, so the lifetime and share of a mode that is scattered mostly that way can be far off.", "Tunnelling between branches is in the conductivity, and is left out of the shares of the heat and of the medians.", "Wavevectors q are in the reciprocal axes of the conventional cell.", "The values leave out spin–orbit coupling.", "The remaining notes are on the crystal's structure and ground state.", "The gap in r²SCAN is typically 20 to 30% too narrow, by our tests.", "With spin–orbit coupling a gap in r²SCAN is usually too narrow, so it needn't be nearer the real one than the gap without."], "values": {"conductivity_W_per_m_K": 2.1, "conductivity_by_axis_W_per_m_K": {"a": 2.0, "b": 2.0, "c": 2.4}, "isotopically_pure_conductivity_W_per_m_K": 2.1, "conductivity_in_100_nm_grains_W_per_m_K": 1.8, "conductivity_by_axis_within_one_100_nm_grain_W_per_m_K": {"a": 1.7, "b": 1.7, "c": 2.0}, "frequency_below_which_heat_is_carried_in_100_nm_grains_cm-1": {"50%": 69, "90%": 119}, "percent_of_heat_by_the_lowest_three_branches_in_100_nm_grains": 56, "lattice_thermal_diffusivity_mm2_per_s": 1.3, "isochoric_heat_capacity_MJ_per_m3_K": 1.68, "heat_carriers": {"median_free_path_nm": 9.1, "median_speed_km_per_s": 2.1, "median_lifetime_ps": 5.0, "percent_of_heat_capacity_that_carries_half_the_heat": 3.5}, "frequency_below_which_heat_is_carried_cm-1": {"50%": 64, "90%": 115}, "percent_of_heat_by_frequency_cm-1": {"0 to 20": 7, "20 to 40": 15, "40 to 60": 21, "60 to 80": 28, "80 to 100": 14, "100 to 120": 7, "120 to 140": 3, "140 to 160": 2, "over 160": 4}, "percent_of_heat_by_branch": {"1": 16, "2": 19, "3": 26, "4": 8, "5": 10, "6": 4, "7 to 18": 17}, "modes_that_carry_the_most_heat": [{"branch": 3, "at": "q = (1/17, 0, 0)", "equivalent_wavevectors": 6, "frequency_cm-1": 24, "speed_km_per_s": 4.4, "lifetime_ps": 23, "percent_of_heat": 3.4}, {"branch": 2, "at": "q = (1/17, 0, 1/7)", "equivalent_wavevectors": 12, "frequency_cm-1": 18, "speed_km_per_s": 2.4, "lifetime_ps": 37, "percent_of_heat": 2.8}, {"branch": 3, "at": "q = (1/17, 0, 1/7)", "equivalent_wavevectors": 12, "frequency_cm-1": 32, "speed_km_per_s": 4.2, "lifetime_ps": 9.8, "percent_of_heat": 2.3}, {"branch": 3, "at": "q = (0, 0, 1/7)", "equivalent_wavevectors": 2, "frequency_cm-1": 22, "speed_km_per_s": 4.1, "lifetime_ps": 46, "percent_of_heat": 2.1}, {"branch": 1, "at": "q = (1/17, 0, 0)", "equivalent_wavevectors": 6, "frequency_cm-1": 12, "speed_km_per_s": 2.3, "lifetime_ps": 48, "percent_of_heat": 1.9}, {"branch": 3, "at": "q = (2/17, 1/17, 1/7)", "equivalent_wavevectors": 24, "frequency_cm-1": 63, "speed_km_per_s": 3.6, "lifetime_ps": 6.5, "percent_of_heat": 1.6}, {"branch": 3, "at": "q = (1/17, 1/17, 1/7)", "equivalent_wavevectors": 12, "frequency_cm-1": 45, "speed_km_per_s": 4.1, "lifetime_ps": 6.3, "percent_of_heat": 1.1}, {"branch": 5, "at": "q = (1/17, 0, 3/7)", "equivalent_wavevectors": 12, "frequency_cm-1": 66, "speed_km_per_s": 3.7, "lifetime_ps": 8.3, "percent_of_heat": 1.1}], "heat_capacity_weighted_anharmonic_linewidth_percent_of_frequency": 3.9, "that_linewidth_without_four_phonon_scattering_percent": 2.5, "cubic_forces_at_classical_thermal_displacements_percent_of_harmonic": 23, "four_phonon_percent_of_heat_carrying_phonons_scattering": 22, "tunnelling_percent_of_conductivity": 6}, "structure": {"cell": {"a": 4.312, "c": 9.073}, "sites": [["La", "2c", "1/3", "2/3", 0.25], ["Te", "2a", 0, 0, 0], ["F", "2d", "1/3", "2/3", 0.75]], "relaxed_in": "r²SCAN", "starting_structure": "a calculated one, made by putting other elements into a structure from the Materials Project or the Crystallography Open Database and relaxing it with the learned potential PET-OMat"}, "ground_state": {"method": "r²SCAN", "program": "dft", "energy_above_hull_meV_per_atom": 9, "magnetic_order": "none"}, "notes_on_the_results": {"notes": ["The conductivity would be 35% higher without four-phonon scattering, and unchanged in the relaxation-time approximation.", "Our own correction for the longest sound waves, which phono3py's mesh samples poorly, gives 6% of the conductivity.", "The grains' walls are taken to scatter every phonon. The conductivity in grains includes 0.12 W/(m K) of tunnelling, which was calculated again with the walls' scattering added to the modes' widths. The values by axis within one grain include tunnelling.", "Tunnelling isn't calculated again for the mean values without four-phonon scattering and with one isotope of each element, but is held at 0.12 W/(m K).", "By the fitted force constants, the lowest optical mode at Γ is 75 cm⁻¹, moving the atoms mostly perpendicular to c, with 95% of its kinetic energy on La; and the lowest mode of the waves that double the cell, at A, is 45 cm⁻¹, moving the atoms mostly perpendicular to c, with 53% of its kinetic energy on La and 42% on Te. A mode can be low because its atoms are heavy, so these shares needn't show which atom is held most loosely.", "A separate calculation of its harmonic spectrum, by frozen waves, found no imaginary mode at its own wavevectors.", "The remaining notes are on the crystal's structure and ground state.", "The crystal lies 9 meV per atom above another structure of this formula, one from OQMD in space group P-6m2."]}, "run_times": {"this_property": ["Drawing of randomly displaced supercells: 1 s on 4 vCPUs (AMD EPYC).", "r²SCAN single point, 92 runs: from 12 s (18 atoms, 16 k-points) to 44 s (30 atoms, 12 k-points) on 4 vCPUs (AMD EPYC), summing to 35 min.", "r²SCAN single point, 4 runs (30 atoms): from 10 s (16 k-points) to 21 s (36 k-points) on 16 vCPUs (AMD EPYC), summing to 63 s.", "r²SCAN DFPT permittivity and Born charges with their ground state (6 atoms, 196 k-points, further k-points of its own for the field's response): 31 s on 4 vCPUs (AMD EPYC).", "phono3py and FourPhonon, phonon Boltzmann transport with three-phonon scattering and randomly sampled four-phonon processes, after a fit of force constants to given forces (6 atoms, 2,023 three-phonon q-points): 2.4 min on 16 vCPUs (Intel Xeon).", "Together these used 3.3 vCPU-hours."]}}